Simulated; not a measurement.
{"formula": "CoNi3Si8", "space_group": "Pm-3m", "property": "dilute substitutional solute", "of": {"solute": "P"}, "method": {"name": "r²SCAN supercell, relaxed in a fixed cell and corrected for its strain", "program": "dft", "known_error": "In pure non-magnetic metals, plain r²SCAN missed 22 measured heats of solution by 0.13 eV on average and up to 0.5, 32 changes of volume by 0.6 Å³ and up to 3.8, with transition metals' the worst, and 18 bindings with a vacancy by 0.07 eV and up to 0.2, and all three heats at saturation were 0.3 to 0.7 eV too high; no compound was checked."}, "notes": ["One atom of P took the place of one of Si or Ni or Co in a supercell of 48 atoms that repeats every 9.3 Å, and the atoms were relaxed in the fixed cell. Each of three unlike sites was calculated.", "No site between the atoms was calculated. Each relaxation kept its starting symmetry, so a lower form with less would have been missed. Zero-point motion and the entropy of vibrations are left out."], "values": {"replaces": "Si", "heat_of_solution_from_its_element_eV": 0.54, "chemical_potential_of_the_replaced_atom_for_that_heat_from_its_element_eV": -0.21, "heat_of_solution_at_saturation_eV": 0.87, "change_of_volume_Å3_per_solute_atom": 1.7, "strongest_binding_with_a_neighbouring_vacancy_that_is_not_rare_at_that_chemical_potential_eV": 0.53, "that_vacancy_is_of": "Si"}, "structure": {"cell": {"a": 5.351}, "sites": [["Co", "1a", 0, 0, 0], ["Ni", "3c", 0, 0.5, 0.5], ["Si", "8g", 0.2481, 0.2481, 0.2481]], "relaxed_in": "r²SCAN", "starting_structure": "an ordered model of a disordered alloy, made by putting other elements into a structure from the Materials Project or the Crystallography Open Database and relaxing it with the learned potential PET-OMat"}, "ground_state": {"method": "r²SCAN", "program": "dft", "energy_above_hull_meV_per_atom": 0, "magnetic_order": "none"}, "notes_on_the_results": {"notes": ["Its heat of solution on Si is 0.54 eV, counted from black P (space group Cmce; measured enthalpies usually start from red P or else from white P, which lies higher). That is for the growth of the host that favours the solute most, with a chemical potential, counted from the element at 0 K, of −0.21 eV for Si, in equilibrium with solid CoNiSi₄ from the Materials Project and solid NiSi from the Materials Project. It would be 2.94 eV on Ni and 3.01 eV on Co, in the growth that favours each. So those differences aren't site preferences. In a growth in which the host is poorest in Si, the P prefers the site of Si to that of Ni by 2.82 eV. In a growth in which the host is poorest in Ni, the P prefers the site of Si to that of Ni by 2.19 eV. In a growth in which the host is poorest in Co, the P prefers the site of Si to that of Co by 2.26 eV. At saturation the heat on Si is 0.87 eV, with chemical potentials, counted from the elements at 0 K, of −0.28 eV for P and −0.16 eV for Si, in equilibrium with solid CoP₃ from the Materials Project, solid NiSi from the Materials Project and solid NiSi₃P₄ from the Materials Project. The higher that is, the less dissolves.", "Relaxing moves the nearest atoms: 1 Co by 0.03 Å inwards; 3 Ni by 0.02 Å inwards on average; 6 Si by 0.04 Å outwards on average. By the cell's stress and the host's bulk modulus, each atom of P would swell the crystal by 1.7 Å³, or 14% of a mean atom's volume. No moment was put on the solute.", "Its binding energy with a vacancy of Si at 2.70 Å is 0.53 eV, so they attract. There the P, which is on Si, moves 0.06 Å towards the empty site. With other neighbours it is 0.52 eV for Si at 2.65 Å, 0.21 eV for Co at 2.30 Å and 0.20 eV for Ni at 2.32 Å. Each is counted from the solute and the vacancy in cells of their own, with every cell corrected for its strain. A lone vacancy takes 1.17 eV on Si, 2.08 eV on Ni and 2.56 eV on Co, in the growth for which the heat of solution is given. A kind that takes over 0.3 eV more than the cheapest is rare, and its binding doesn't count."]}, "run_times": {"this_property": ["Choice of a supercell: 2 s on 16 vCPUs (AMD EPYC).", "r²SCAN single point, 3 runs (12 atoms, 1,372 k-points): 10 to 15 s each on 4 vCPUs (AMD EPYC), summing to 39 s.", "r²SCAN single point, 20 runs: from 14 s (48 atoms, 3×3×3 k-mesh, spin-polarised) to 3.7 min (47 atoms, 7×7×7 k-mesh) on 16 vCPUs, summing to 22 min.", "r²SCAN relaxation in a fixed cell, 20 runs (3×3×3 k-mesh): from 11 s (48 atoms, 4 steps) to 47 s (47 atoms, 6 steps) on 16 vCPUs, summing to 8.4 min.", "Together these used 8.1 vCPU-hours.", "Its runs, timed or not, include those on the perfect crystal, but not any shared ones behind its elements' energies and its competing phases."]}}